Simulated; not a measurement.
{"material": "amorphous SiO₂/largely crystalline HfO₂ with an oxide layer of 75% B and 25% Nb", "family": "dipole layers between amorphous silica and largely crystalline hafnia", "design": {"dopant": "Nb", "codopant": "B", "share": 75}, "added_cations_1e14_per_cm2": {"B": 5.44, "Nb": 1.81}, "method": "Learned potentials made this structure. NEP89 quenched the two films, and PET-MAD relaxed them, and then, with every mass set to 25 u, melted the middle of the stack at 5000 K, held it at 3200 K for 4.5 ps, cooled it to 1400 K in 9 ps and then to 100 K, and relaxed it. r²SCAN at 500 eV (PAW, Γ point, dipole correction) then relaxed it for up to 12 steps, towards 0.12 eV/Å. Atoms tagged 0 stayed where the potentials put them, and those tagged 2 moved as one body. The undoped stacks' and crystalline oxides' values were calculated beforehand in the DFT code, with the same PAW files. A threshold shift is the vacuum step of a blank, which is the same stack with a layer of HfO₂, less this stack's.", "check_against_measurements": "This method missed its check: for six elements, differences between mean shifts were 0.32 V off, where 0.25 was allowed and predicting no change gives 0.44. That supports a large change's direction, and not its size. The other quantities are unchecked. No measured shift was compared for B. No measured shift was compared for Nb.", "limits": "There is no silicon channel, gate metal or fixed charge, and the layer was put at the interface by hand. The potentials have no explicit long-range electrostatics. PET-MAD's energies favour large dipoles more than r²SCAN's do, so it probably exaggerates differences between layers. The slab's free faces can set its gap. The melt's height is fixed by an assumed volume for each oxide, which the added thickness mostly repeats.", "note": "This is one small glass. Its step scatters from glass to glass by 0.6 to 1.2 V, depending on the layer, so only the mean of many is a prediction. A state's shares are as the DFT code divides it among the atoms, and another division would give other shares.", "zero_of_the_shifts": "The blank only adds HfO₂ to HfO₂, which should shift nothing, yet its vacuum step lies 0.26 ± 0.05 V from that of the stack with no layer, for an unknown cause. So the zero of these shifts is unsure by about that much, and those from the blank were mostly more negative than the measured ones. This layer's mean shift is negative from the blank and positive from the stack with no layer, so the calculation doesn't show which way it moves a threshold.", "threshold_shift_of_all_cells_V": {"mean": -0.099, "standard_error": 0.079, "cells": 126, "mean_from_the_stack_with_no_layer": 0.168}, "r2SCAN": {"vacuum_step_hafnia_less_silica_eV": -1.432, "slab_gap_eV": 3.868, "highest_filled_state_shares": {"Si": 0.0, "O": 0.95, "Hf": 0.04, "B": 0.0, "Nb": 0.01}, "lowest_empty_state_shares": {"Si": 0.0, "O": 0.32, "Hf": 0.07, "B": 0.02, "Nb": 0.59}, "threshold_shift_V": -0.096, "largest_force_left_eV_per_angstrom": 0.108, "dopants": {"B": {"effective_coordination_number": 2.98, "oxygen_bond_angstrom": 1.371, "share_of_its_oxygens_on_Si": 0.12, "share_of_its_oxygens_on_Hf": 0.69}, "Nb": {"effective_coordination_number": 4.53, "oxygen_bond_angstrom": 1.917, "share_of_its_oxygens_on_Si": 0.1, "share_of_its_oxygens_on_Hf": 0.8}}, "Si_O_Si_bridges": 46, "oxygens_on_one_Si": 4, "O_O_bonds": 0}, "structure_from_the_learned_potentials": {"cell_angstrom": [10.5, 10.5, 29.0], "elements": "Si O O O O O O O O O Si O Si O O Si Si Si O O O O Si O O O O O Si O O Si O O O Si Si O O O O O O O O Si O Si O O Si Si Si O Si Si Si Si O O Si O O Si O O O Si O O Si O O O Hf Hf Hf O O Hf Hf O O O O Hf O O O Hf O O Hf O O O Hf O O Hf Hf Hf O Hf O O O O Hf O Hf O O O Hf Hf O O O O Hf O Hf O Hf O O O O Hf O O O O O O O Hf O O O O Hf Hf O O O O B O Nb O O O O B O O B B O O B B Nb O", "tags": "1011111110001011000010010010010011111100010010001011111110001100110001112112111111112222111212121212212112212222211121222121221212221121112112221111111111111111111111", "positions_angstrom": [[6.547, 4.404, 11.794], [1.604, 3.578, 8.665], [8.749, 1.501, 10.035], [0.014, 0.36, 12.569], [7.754, 5.447, 11.995], [8.108, 9.559, 9.71], [7.342, 0.294, 11.895], [5.738, 4.746, 10.423], [5.599, 9.292, 10.581], [5.848, 6.997, 9.027], [1.526, 3.075, 7.132], [8.261, 9.441, 5.4], [8.09, 1.708, 11.546], [1.726, 1.472, 7.066], [9.89, 6.9, 11.823], [0.781, 6.692, 11.052], [8.939, 3.014, 6.047], [4.393, 4.19, 7.074], [9.164, 0.213, 7.523], [5.529, 4.785, 6.015], [4.462, 1.095, 10.388], [5.599, 0.946, 6.229], [9.341, 0.075, 5.906], [3.968, 7.585, 13.469], [7.541, 5.536, 7.585], [2.897, 3.779, 6.468], [4.263, 2.493, 12.762], [0.413, 10.182, 5.644], [8.28, 0.438, 8.844], [1.848, 7.19, 12.153], [4.138, 5.215, 8.306], [7.196, 8.347, 6.033], [1.003, 5.128, 10.665], [7.544, 8.108, 11.838], [0.663, 10.349, 10.125], [0.877, 0.906, 11.32], [1.533, 9.15, 9.468], [3.014, 3.304, 10.721], [1.435, 9.415, 7.884], [3.192, 10.084, 5.996], [8.231, 4.339, 5.343], [9.054, 2.122, 12.796], [5.116, 2.912, 7.769], [6.744, 0.899, 8.559], [8.39, 6.687, 9.754], [7.1, 5.345, 6.025], [7.702, 2.66, 7.07], [7.386, 6.855, 8.528], [3.025, 9.273, 10.092], [7.171, 6.848, 5.345], [1.502, 3.649, 10.253], [4.866, 5.851, 9.636], [3.574, 1.95, 11.421], [7.019, 2.899, 11.519], [4.414, 10.068, 9.828], [8.362, 6.791, 11.374], [7.145, 9.446, 11.021], [1.708, 10.411, 6.628], [7.702, 8.119, 7.562], [9.097, 1.572, 5.255], [4.169, 3.956, 13.461], [3.171, 5.085, 12.856], [4.488, 10.1, 8.225], [6.295, 1.896, 7.367], [0.929, 7.676, 9.765], [2.395, 0.942, 11.861], [5.653, 8.899, 6.05], [4.717, 10.113, 6.616], [10.487, 3.394, 6.557], [0.58, 2.454, 10.858], [3.337, 6.6, 12.305], [3.96, 6.553, 10.794], [4.716, 5.919, 23.745], [1.041, 5.877, 20.061], [8.082, 8.326, 16.119], [6.155, 9.422, 22.218], [7.926, 0.454, 19.676], [2.828, 10.251, 15.182], [10.449, 1.415, 14.683], [5.557, 2.317, 18.136], [5.191, 9.693, 18.1], [6.199, 9.395, 20.041], [3.921, 3.574, 18.264], [7.597, 3.57, 14.707], [2.275, 5.921, 23.694], [0.905, 2.421, 22.213], [9.967, 9.421, 23.745], [5.04, 0.672, 21.927], [3.543, 6.122, 19.386], [7.744, 4.423, 19.67], [6.765, 0.599, 18.046], [10.289, 7.671, 21.93], [0.724, 0.09, 15.957], [5.041, 7.67, 21.932], [8.823, 6.221, 19.198], [10.291, 4.172, 21.929], [2.238, 7.642, 19.62], [2.275, 2.421, 23.686], [6.485, 5.944, 20.156], [8.821, 4.169, 23.322], [6.158, 2.421, 22.223], [10.336, 5.576, 18.006], [9.967, 5.92, 23.745], [7.535, 7.743, 19.624], [1.23, 9.412, 20.149], [5.04, 4.17, 21.931], [2.316, 0.668, 21.731], [1.445, 0.691, 17.67], [0.906, 5.922, 22.219], [2.275, 9.424, 23.692], [3.568, 4.168, 23.319], [7.526, 2.424, 23.701], [7.568, 4.166, 21.738], [6.772, 4.062, 18.042], [2.546, 4.46, 19.555], [3.584, 4.802, 16.569], [7.568, 0.676, 21.738], [1.162, 2.464, 19.92], [7.567, 7.67, 21.737], [4.716, 9.42, 23.742], [3.569, 0.669, 23.317], [5.376, 5.449, 16.413], [6.155, 5.92, 22.221], [6.877, 8.296, 17.738], [3.57, 7.669, 23.32], [7.525, 9.424, 23.692], [1.117, 7.426, 17.924], [2.318, 4.172, 21.732], [2.743, 6.46, 15.747], [8.82, 7.67, 23.321], [9.969, 2.419, 23.742], [10.289, 0.67, 21.927], [9.79, 3.843, 19.23], [1.65, 4.651, 17.734], [4.716, 2.418, 23.745], [3.424, 9.12, 18.906], [4.469, 0.623, 16.731], [2.343, 0.446, 19.402], [7.526, 5.922, 23.694], [5.022, 0.129, 14.453], [8.828, 9.229, 19.67], [2.318, 7.67, 21.736], [0.905, 9.421, 22.217], [8.821, 0.67, 23.321], [8.971, 4.702, 16.874], [6.048, 2.723, 16.162], [7.588, 6.497, 15.419], [6.99, 9.397, 14.9], [4.111, 0.25, 15.465], [6.654, 2.472, 20.007], [3.26, 8.133, 15.187], [9.534, 1.528, 19.291], [9.912, 7.111, 16.473], [4.274, 0.995, 19.182], [9.521, 9.722, 16.367], [6.397, 0.082, 14.658], [5.637, 4.584, 13.132], [4.512, 8.48, 16.419], [9.975, 1.325, 13.423], [0.587, 7.75, 16.698], [7.136, 1.228, 14.615], [1.267, 8.529, 15.782], [6.902, 2.456, 15.131], [10.327, 2.597, 19.418], [7.221, 4.814, 16.116], [3.662, 3.706, 14.967]]}, "structure_after_r2SCAN": {"cell_angstrom": [10.5, 10.5, 29.0], "elements": "Si O O O O O O O O O Si O Si O O Si Si Si O O O O Si O O O O O Si O O Si O O O Si Si O O O O O O O O Si O Si O O Si Si Si O Si Si Si Si O O Si O O Si O O O Si O O Si O O O Hf Hf Hf O O Hf Hf O O O O Hf O O O Hf O O Hf O O O Hf O O Hf Hf Hf O Hf O O O O Hf O Hf O O O Hf Hf O O O O Hf O Hf O Hf O O O O Hf O O O O O O O Hf O O O O Hf Hf O O O O B O Nb O O O O B O O B B O O B B Nb O", "tags": "1011111110001011000010010010010011111100010010001011111110001100110001112112111111112222111212121212212112212222211121222121221212221121112112221111111111111111111111", "positions_angstrom": [[6.612, 4.394, 11.765], [1.604, 3.578, 8.665], [8.782, 1.5, 10.01], [0.068, 0.315, 12.563], [7.817, 5.436, 11.96], [8.117, 9.559, 9.704], [7.407, 0.289, 11.897], [5.782, 4.74, 10.407], [5.619, 9.309, 10.593], [5.848, 6.997, 9.027], [1.526, 3.075, 7.132], [8.261, 9.441, 5.4], [8.156, 1.701, 11.531], [1.726, 1.472, 7.066], [9.923, 6.929, 11.807], [0.818, 6.675, 11.059], [8.939, 3.014, 6.047], [4.393, 4.19, 7.074], [9.164, 0.213, 7.523], [5.529, 4.785, 6.015], [4.471, 1.1, 10.364], [5.599, 0.946, 6.229], [9.341, 0.075, 5.906], [4.103, 7.583, 13.353], [7.541, 5.536, 7.585], [2.897, 3.779, 6.468], [4.316, 2.486, 12.744], [0.413, 10.182, 5.644], [8.28, 0.438, 8.844], [1.885, 7.147, 12.172], [4.138, 5.215, 8.306], [7.196, 8.347, 6.033], [1.002, 5.104, 10.683], [7.558, 8.096, 11.817], [0.696, 10.316, 10.132], [0.928, 0.875, 11.316], [1.562, 9.126, 9.462], [3.029, 3.3, 10.722], [1.435, 9.415, 7.884], [3.192, 10.084, 5.996], [8.231, 4.339, 5.343], [9.162, 2.118, 12.745], [5.116, 2.912, 7.769], [6.744, 0.899, 8.559], [8.41, 6.691, 9.736], [7.1, 5.345, 6.025], [7.702, 2.66, 7.07], [7.386, 6.855, 8.528], [3.051, 9.258, 10.089], [7.171, 6.848, 5.345], [1.516, 3.634, 10.254], [4.885, 5.832, 9.624], [3.603, 1.949, 11.414], [7.083, 2.89, 11.506], [4.431, 10.067, 9.826], [8.398, 6.796, 11.352], [7.167, 9.447, 11.021], [1.708, 10.411, 6.628], [7.702, 8.119, 7.562], [9.097, 1.572, 5.255], [4.256, 3.945, 13.45], [3.246, 5.069, 12.863], [4.488, 10.1, 8.225], [6.295, 1.896, 7.367], [0.985, 7.643, 9.762], [2.439, 0.93, 11.874], [5.653, 8.899, 6.05], [4.717, 10.113, 6.616], [10.487, 3.394, 6.557], [0.619, 2.415, 10.844], [3.384, 6.572, 12.279], [3.948, 6.512, 10.755], [5.026, 5.916, 23.616], [1.334, 5.89, 19.951], [8.363, 8.302, 15.973], [6.465, 9.42, 22.089], [8.21, 0.456, 19.546], [3.091, 10.286, 15.078], [10.599, 1.446, 14.632], [5.816, 2.31, 18.016], [5.474, 9.685, 17.976], [6.492, 9.383, 19.914], [4.186, 3.566, 18.187], [7.798, 3.574, 14.553], [2.584, 5.918, 23.565], [1.215, 2.419, 22.084], [10.277, 9.418, 23.616], [5.35, 0.669, 21.798], [3.779, 6.123, 19.108], [8.022, 4.414, 19.534], [7.041, 0.603, 17.931], [10.599, 7.669, 21.801], [0.975, 0.111, 15.854], [5.351, 7.667, 21.803], [9.102, 6.221, 19.028], [10.6, 4.169, 21.8], [2.49, 7.649, 19.469], [2.584, 2.419, 23.557], [6.788, 5.944, 20.029], [9.131, 4.167, 23.193], [6.468, 2.418, 22.094], [10.589, 5.572, 17.82], [10.277, 5.918, 23.616], [7.842, 7.744, 19.49], [1.51, 9.413, 20.018], [5.35, 4.167, 21.802], [2.626, 0.666, 21.602], [1.714, 0.7, 17.556], [1.216, 5.919, 22.09], [2.585, 9.422, 23.563], [3.878, 4.166, 23.19], [7.836, 2.421, 23.572], [7.878, 4.164, 21.609], [7.044, 4.051, 17.92], [2.798, 4.46, 19.433], [3.834, 4.862, 16.536], [7.878, 0.674, 21.609], [1.441, 2.471, 19.794], [7.877, 7.668, 21.608], [5.026, 9.417, 23.613], [3.878, 0.666, 23.188], [5.64, 5.447, 16.328], [6.465, 5.917, 22.092], [7.185, 8.294, 17.604], [3.88, 7.667, 23.191], [7.835, 9.422, 23.563], [1.336, 7.448, 17.797], [2.628, 4.17, 21.604], [3.007, 6.51, 15.713], [9.13, 7.668, 23.192], [10.279, 2.417, 23.613], [10.599, 0.668, 21.798], [10.082, 3.865, 19.105], [1.889, 4.617, 17.623], [5.026, 2.416, 23.616], [3.692, 9.117, 18.768], [4.758, 0.62, 16.616], [2.626, 0.44, 19.277], [7.836, 5.919, 23.565], [5.296, 0.093, 14.342], [9.115, 9.236, 19.553], [2.628, 7.668, 21.607], [1.215, 9.418, 22.088], [9.131, 0.668, 23.192], [9.228, 4.662, 16.719], [6.3, 2.722, 16.048], [7.829, 6.481, 15.286], [7.292, 9.379, 14.754], [4.387, 0.255, 15.351], [6.931, 2.477, 19.889], [3.508, 8.169, 15.092], [9.8, 1.557, 19.188], [10.186, 7.092, 16.286], [4.555, 0.974, 19.063], [9.811, 9.699, 16.308], [6.674, 0.058, 14.541], [5.719, 4.568, 13.112], [4.808, 8.502, 16.282], [10.073, 1.324, 13.397], [0.836, 7.764, 16.555], [7.398, 1.212, 14.543], [1.536, 8.556, 15.665], [7.145, 2.453, 15.014], [10.61, 2.616, 19.299], [7.466, 4.804, 15.991], [3.82, 3.708, 14.976]]}, "run_times": ["melt and quench of 2 cells with the learned potential PET-MAD, 64 runs (166 atoms): 2,622 to 7,358 s each on 4 vCPUs (AMD EPYC, Intel Xeon).", "r²SCAN relaxation, 128 runs (166 atoms): 108 to 1,376 s each on 16 vCPUs (AMD EPYC, Intel Xeon).", "HSE06 single point, 4 runs (166 atoms): 600 to 848 s each on 16 vCPUs (AMD EPYC, Intel Xeon)."]}